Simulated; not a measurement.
{"formula": "VN", "space_group": "Fm-3m", "property": "surface energy and work function", "of": {"face": "(1 1 1)", "termination": "half a plane of V, with N at 1.20 Å beneath it as cut"}, "method": {"name": "r²SCAN on a slab", "program": "dft", "known_error": "In our r²SCAN tests on four faces of Fe and Ni, work functions were 0.25 to 1.0 eV too low, and Fe's mean surface energy matched measurement; other magnets' are untested."}, "notes": ["The slab was started in the crystal's magnetic order, and no other was tried at the face.", "The surface stress is rough: in our test on one face of a metal, it went from 0.8 to 1.9 N/m with the mesh and the thickness.", "The moments are sizes, for each element's outermost atoms, however deep those lie. Each is within a sphere whose radius is about 0.4 of its atom's shortest bond, so a change in that bond at the face changes the value by that alone.", "The cut leaves half of one plane on each side, and a face that ends in a whole plane can have very different values.", "The cut breaks 67.1 V–V (2.90 to 2.95 Å) and 40.3 V–N (2.05 to 2.12 Å) bonds per nm², for the two new faces together.", "The slab is bare and stoichiometric. A learned potential (PET-OMat) chose its cut and starting positions, from which r²SCAN relaxed it, with its middle held. A reconstruction may have been missed, and no other thickness was tried.", "The remaining notes are on the crystal's structure and ground state.", "A real form can lie above another if it is made at high pressure or temperature. DFT can also misrank two forms, as r²SCAN puts rutile above anatase, and hcp Co above bcc.", "r²SCAN can give a metal moments that are too large, or that the real one lacks, and can choose the wrong order."], "caution": "Some of these results are doubtful; see the notes after them.", "structure": {"cell": {"a": 4.148}, "sites": [["V", "4a", 0, 0, 0], ["N", "4b", 0.5, 0.5, 0.5]], "relaxed_in": "r²SCAN", "starting_structure": "a measured one from the Crystallography Open Database", "slab": {"atoms": 20, "thickness_A": 12.0, "surface_cell": {"a": 2.9, "b": 5.13, "gamma": 90.0}}}, "values": {"surface_energy_J_per_m2": 2.33, "work_function_eV": 3.83, "tensile_surface_stress_averaged_over_directions_N_per_m": 1.3, "outer_atoms_move_out_from_slab_middle_A": {"V": -0.4}, "moment_within_spheres_of_topmost_atoms_μB": {"V": 0.97}, "their_moment_within_spheres_in_the_crystal_μB": {"V": 1.05}}, "measured": ["Measured on VN (Fm-3m): work function 3.56 eV."], "ground_state": {"method": "r²SCAN", "program": "dft", "energy_above_hull_meV_per_atom": 132, "magnetic_order": "antiferromagnetic"}, "notes_on_the_results": {"notes": ["Relaxed in the learned potential, the crystal itself gains a little by distorting, which may have lowered this surface energy by up to 0.09 J/m².", "The remaining notes are on the crystal's structure and ground state.", "The crystal lies 132 meV per atom above another structure of this formula, one from the Materials Project in space group P-6m2.", "In its magnetic order, a distortion strains the crystal by up to 2.0%, which is averaged out in the structure that is given."]}, "run_times": {"this_property": ["The learned potential PET-OMat, first guess at the structure, which DFT may not use (4 atoms): 11 s on 4 vCPUs (AMD EPYC).", "The learned potential PET-OMat, screening and relaxations of candidate slabs, 4 runs (at most 96 atoms): from 26 s (1 face) to 55 s (7 faces) on 16 vCPUs, summing to 2.6 min.", "r²SCAN relaxation in a fixed cell, with its SCF unconverged, 2 runs (spin-polarised, cell with vacuum): 12 min (24 atoms, 81 k-points, 3 steps) and 20 min (36 atoms, 56 k-points) on 16 vCPUs (Intel Xeon).", "r²SCAN relaxation in a fixed cell, 2 runs (spin-polarised, cell with vacuum): 21 min (24 atoms, 81 k-points, 8 steps) and 51 min (36 atoms, 56 k-points, 6 steps) on 32 vCPUs (Intel Xeon).", "r²SCAN relaxation in a fixed cell, 2 runs (spin-polarised, cell with vacuum): 2.6 min (20 atoms, 104 k-points, 6 steps) and 24 min (36 atoms, 56 k-points, 8 steps) on 16 vCPUs (AMD EPYC).", "r²SCAN single point, 5 runs (spin-polarised): from 2.3 min (4 atoms, 5,830 k-points) to 15 min (36 atoms, 110 k-points, cell with vacuum) on 16 vCPUs, summing to 32 min.", "r²SCAN single point, 2 runs (4 atoms, spin-polarised): 1.8 min (5,852 k-points) and 6.2 min (7,056 k-points) on 4 vCPUs.", "Together these used 64 vCPU-hours.", "These runs were for 4 cuts of its faces together."]}}